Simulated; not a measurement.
{"material": "amorphous SiO₂/largely crystalline HfO₂ with an oxide layer of 75% Li and 25% V", "family": "dipole layers between amorphous silica and largely crystalline hafnia", "design": {"dopant": "V", "codopant": "Li", "share": 75}, "added_cations_1e14_per_cm2": {"Li": 5.44, "V": 1.81}, "method": "Learned potentials made this structure. NEP89 quenched the two films, and PET-MAD relaxed them, and then, with every mass set to 25 u, melted the middle of the stack at 5000 K, held it at 3200 K for 4.5 ps, cooled it to 1400 K in 9 ps and then to 100 K, and relaxed it. r²SCAN at 500 eV (PAW, Γ point, dipole correction) then relaxed it for up to 12 steps, towards 0.12 eV/Å. Atoms tagged 0 stayed where the potentials put them, and those tagged 2 moved as one body. The undoped stacks' and crystalline oxides' values were calculated beforehand in the DFT code, with the same PAW files. A threshold shift is the vacuum step of a blank, which is the same stack with a layer of HfO₂, less this stack's.", "check_against_measurements": "This method missed its check: for six elements, differences between mean shifts were 0.32 V off, where 0.25 was allowed and predicting no change gives 0.44. That supports a large change's direction, and not its size. The other quantities are unchecked. No measured shift was compared for Li. No measured shift was compared for V.", "limits": "There is no silicon channel, gate metal or fixed charge, and the layer was put at the interface by hand. The potentials have no explicit long-range electrostatics. PET-MAD's energies favour large dipoles more than r²SCAN's do, so it probably exaggerates differences between layers. The slab's free faces can set its gap. The melt's height is fixed by an assumed volume for each oxide, which the added thickness mostly repeats.", "note": "This is one small glass. Its step scatters from glass to glass by 0.6 to 1.2 V, depending on the layer, so only the mean of many is a prediction. A state's shares are as the DFT code divides it among the atoms, and another division would give other shares.", "zero_of_the_shifts": "The blank only adds HfO₂ to HfO₂, which should shift nothing, yet its vacuum step lies 0.26 ± 0.05 V from that of the stack with no layer, for an unknown cause. So the zero of these shifts is unsure by about that much, and those from the blank were mostly more negative than the measured ones.", "threshold_shift_of_all_cells_V": {"mean": -0.813, "standard_error": 0.087, "cells": 126, "mean_from_the_stack_with_no_layer": -0.547}, "r2SCAN": {"vacuum_step_hafnia_less_silica_eV": 1.265, "slab_gap_eV": 2.383, "highest_filled_state_shares": {"O": 0.95, "Si": 0.0, "Hf": 0.05, "Li": 0.0, "V": 0.0}, "lowest_empty_state_shares": {"O": 0.27, "Si": 0.01, "Hf": 0.02, "Li": 0.01, "V": 0.69}, "threshold_shift_V": -2.272, "largest_force_left_eV_per_angstrom": 0.039, "dopants": {"Li": {"effective_coordination_number": 3.23, "oxygen_bond_angstrom": 1.981, "share_of_its_oxygens_on_Si": 0.67, "share_of_its_oxygens_on_Hf": 0.39}, "V": {"effective_coordination_number": 3.77, "oxygen_bond_angstrom": 1.712, "share_of_its_oxygens_on_Si": 0.25, "share_of_its_oxygens_on_Hf": 0.62}}, "Si_O_Si_bridges": 43, "oxygens_on_one_Si": 9, "O_O_bonds": 0}, "structure_from_the_learned_potentials": {"cell_angstrom": [10.5, 10.5, 28.0], "elements": "O Si O Si O O O O O O Si O Si O O O O Si O Si O O O Si O O Si O O O O Si Si Si O O Si O Si O O O O O O O Si Si Si O Si O Si Si O Si O O O O Si O Si Si O O O O O O Si O O Hf O O Hf Hf Hf Hf O Hf O O Hf O Hf Hf Hf Hf O Hf O O O Hf O O Hf Hf O O O O O O O O O O O Hf Hf O O O O O Hf O Hf Hf O Hf Hf O O O Hf O O O O O O O Hf O O O O O O O Li O Li O O Li Li V O O Li V O O Li O", "tags": "0111001110100100101001000110011000001110001100011101000001111011111110112112122221121222211112211221122221221212112122212112111222211211111212111111111111111111", "positions_angstrom": [[3.092, 1.121, 7.632], [0.221, 8.444, 11.821], [5.142, 6.236, 10.022], [5.818, 9.493, 10.896], [2.183, 6.984, 5.84], [3.866, 6.94, 7.881], [1.958, 2.2, 9.601], [10.246, 7.683, 10.45], [4.296, 2.595, 11.054], [9.058, 6.115, 8.55], [2.669, 9.873, 10.911], [5.565, 9.463, 7.473], [1.804, 0.98, 8.597], [0.308, 5.104, 10.131], [3.583, 2.873, 5.818], [0.832, 9.074, 6.479], [9.311, 2.371, 10.602], [8.568, 6.41, 7.039], [2.002, 10.065, 9.41], [7.041, 9.083, 8.035], [3.903, 4.361, 8.114], [10.382, 7.691, 13.237], [1.005, 6.893, 8.152], [4.42, 4.039, 6.6], [9.868, 6.897, 6.15], [6.104, 8.156, 11.726], [5.827, 2.182, 11.411], [9.535, 0.22, 5.471], [8.294, 2.97, 8.1], [1.576, 1.473, 15.21], [4.192, 9.407, 10.461], [8.001, 0.454, 6.004], [0.483, 0.132, 6.206], [3.167, 1.306, 6.026], [6.786, 10.088, 5.266], [8.024, 4.979, 6.416], [1.635, 5.042, 11.136], [6.64, 5.56, 12.126], [7.076, 4.452, 13.282], [7.524, 7.674, 7.281], [7.779, 2.079, 5.825], [0.487, 0.898, 7.652], [6.806, 9.215, 9.6], [10.398, 7.399, 15.994], [7.997, 10.326, 7.533], [5.934, 3.531, 6.807], [3.774, 6.914, 6.236], [8.164, 2.681, 9.656], [2.71, 2.291, 11.051], [1.864, 8.712, 11.692], [7.532, 3.424, 6.749], [4.327, 6.602, 12.77], [3.947, 5.738, 8.988], [5.308, 9.598, 5.876], [4.627, 8.132, 5.525], [0.841, 7.464, 6.628], [4.285, 0.281, 5.459], [5.972, 0.546, 11.343], [6.596, 8.566, 15.187], [10.054, 9.927, 11.994], [9.342, 0.07, 13.358], [4.343, 5.45, 5.772], [10.431, 6.463, 9.362], [5.465, 6.595, 11.683], [6.632, 2.682, 10.045], [1.384, 5.924, 12.394], [1.914, 3.514, 11.704], [2.743, 5.552, 10.036], [9.859, 9.743, 14.641], [1.712, 0.873, 5.394], [0.214, 8.356, 14.734], [6.412, 4.843, 14.742], [3.768, 3.055, 20.728], [6.56, 8.31, 17.279], [10.377, 1.391, 18.866], [8.969, 8.301, 22.682], [1.401, 8.384, 17.235], [10.266, 3.05, 22.31], [2.354, 8.303, 21.21], [5.018, 3.051, 22.312], [6.489, 10.051, 20.92], [6.526, 1.316, 17.343], [5.182, 6.619, 16.743], [9.018, 6.55, 20.724], [9.268, 9.99, 18.6], [8.968, 1.303, 22.682], [10.266, 6.55, 22.31], [10.267, 10.05, 22.311], [7.603, 1.301, 21.207], [1.482, 4.778, 17.091], [5.209, 2.978, 16.907], [4.003, 3.076, 18.573], [7.844, 1.364, 19.04], [9.018, 10.05, 20.725], [3.72, 8.304, 22.686], [6.353, 4.765, 16.814], [2.699, 10.097, 17.081], [3.719, 4.807, 22.686], [2.353, 4.804, 21.211], [3.978, 6.545, 18.501], [5.134, 4.839, 18.594], [0.91, 4.801, 22.732], [3.719, 1.304, 22.685], [8.969, 4.802, 22.683], [1.241, 6.553, 20.921], [2.424, 3.031, 17.208], [9.019, 3.051, 20.724], [6.162, 8.3, 22.73], [0.201, 10.057, 17.16], [6.491, 3.05, 20.922], [10.18, 2.389, 16.596], [5.017, 10.05, 22.311], [1.361, 1.194, 17.473], [10.379, 8.066, 18.616], [6.162, 1.3, 22.733], [7.693, 6.45, 17.121], [1.24, 3.051, 20.923], [1.24, 10.053, 20.922], [7.604, 4.801, 21.207], [5.358, 10.051, 17.094], [2.353, 1.302, 21.211], [9.027, 6.506, 18.594], [2.434, 6.521, 17.028], [7.603, 8.301, 21.207], [4.046, 10.033, 18.623], [2.58, 4.835, 18.992], [5.115, 1.339, 18.865], [3.768, 10.052, 20.727], [5.017, 6.55, 22.31], [6.489, 6.55, 20.92], [3.769, 6.554, 20.726], [7.986, 4.766, 19.169], [7.703, 3.164, 17.112], [0.911, 8.301, 22.734], [7.858, 10.032, 17.246], [2.616, 1.257, 19.087], [9.069, 3.044, 18.568], [5.146, 8.222, 18.798], [10.296, 4.836, 18.08], [0.911, 1.3, 22.734], [1.787, 8.659, 14.993], [6.162, 4.8, 22.732], [7.86, 8.251, 19.058], [2.611, 8.306, 18.994], [3.958, 8.865, 8.63], [9.817, 1.643, 13.636], [5.371, 6.777, 14.633], [6.434, 2.975, 12.669], [6.654, 1.016, 15.312], [3.151, 10.051, 15.063], [10.23, 5.566, 13.428], [0.286, 2.48, 15.009], [8.671, 4.372, 13.288], [7.755, 10.357, 13.168], [2.632, 7.09, 13.102], [6.417, 10.117, 14.402], [0.856, 4.116, 15.082], [4.867, 10.15, 13.84], [9.352, 2.968, 12.35], [2.584, 0.786, 11.694]]}, "structure_after_r2SCAN": {"cell_angstrom": [10.5, 10.5, 28.0], "elements": "O Si O Si O O O O O O Si O Si O O O O Si O Si O O O Si O O Si O O O O Si Si Si O O Si O Si O O O O O O O Si Si Si O Si O Si Si O Si O O O O Si O Si Si O O O O O O Si O O Hf O O Hf Hf Hf Hf O Hf O O Hf O Hf Hf Hf Hf O Hf O O O Hf O O Hf Hf O O O O O O O O O O O Hf Hf O O O O O Hf O Hf Hf O Hf Hf O O O Hf O O O O O O O Hf O O O O O O O Li O Li O O Li Li V O O Li V O O Li O", "tags": "0111001110100100101001000110011000001110001100011101000001111011111110112112122221121222211112211221122221221212112122212112111222211211111212111111111111111111", "positions_angstrom": [[3.092, 1.121, 7.632], [0.196, 8.402, 11.649], [5.19, 6.156, 9.956], [5.802, 9.389, 10.899], [2.183, 6.984, 5.84], [3.866, 6.94, 7.881], [1.938, 2.196, 9.597], [10.237, 7.705, 10.273], [4.288, 2.572, 11.001], [9.058, 6.115, 8.55], [2.678, 9.816, 10.876], [5.565, 9.463, 7.473], [1.804, 0.98, 8.597], [0.337, 5.087, 10.14], [3.583, 2.873, 5.818], [0.832, 9.074, 6.479], [9.292, 2.149, 10.505], [8.568, 6.41, 7.039], [2.042, 10.05, 9.361], [7.041, 9.083, 8.035], [3.903, 4.361, 8.114], [10.185, 7.558, 12.93], [1.005, 6.893, 8.152], [4.42, 4.039, 6.6], [9.868, 6.897, 6.15], [6.119, 8.01, 11.644], [5.804, 2.087, 11.314], [9.535, 0.22, 5.471], [8.294, 2.97, 8.1], [1.55, 1.116, 14.785], [4.182, 9.293, 10.432], [8.001, 0.454, 6.004], [0.483, 0.132, 6.206], [3.167, 1.306, 6.026], [6.786, 10.088, 5.266], [8.024, 4.979, 6.416], [1.664, 5.026, 11.16], [6.671, 5.406, 12.007], [7.138, 4.297, 13.152], [7.524, 7.674, 7.281], [7.779, 2.079, 5.825], [0.487, 0.898, 7.652], [6.81, 9.184, 9.593], [10.334, 7.06, 15.611], [7.997, 10.326, 7.533], [5.934, 3.531, 6.807], [3.774, 6.914, 6.236], [8.133, 2.536, 9.608], [2.708, 2.259, 11.04], [1.843, 8.644, 11.589], [7.532, 3.424, 6.749], [4.341, 6.415, 12.686], [3.947, 5.738, 8.988], [5.308, 9.598, 5.876], [4.627, 8.132, 5.525], [0.841, 7.464, 6.628], [4.285, 0.281, 5.459], [5.893, 0.469, 11.25], [6.541, 8.168, 14.811], [10.065, 9.89, 11.782], [9.228, -0.14, 13.127], [4.343, 5.45, 5.772], [10.443, 6.416, 9.332], [5.498, 6.457, 11.623], [6.589, 2.54, 9.92], [1.431, 5.878, 12.434], [1.927, 3.482, 11.697], [2.752, 5.56, 10.042], [9.754, 9.53, 14.403], [1.712, 0.873, 5.394], [0.088, 8.124, 14.434], [6.448, 4.595, 14.585], [3.754, 2.658, 20.302], [6.567, 7.931, 16.929], [10.397, 1.002, 18.478], [8.955, 7.904, 22.256], [1.413, 8.003, 16.843], [10.251, 2.653, 21.885], [2.34, 7.906, 20.784], [5.003, 2.654, 21.886], [6.475, 9.654, 20.494], [6.53, 0.929, 16.953], [5.215, 6.241, 16.458], [9.004, 6.153, 20.299], [9.265, 9.62, 18.193], [8.954, 0.906, 22.256], [10.251, 6.153, 21.884], [10.253, 9.653, 21.885], [7.588, 0.904, 20.781], [1.506, 4.395, 16.739], [5.269, 2.629, 16.581], [4.012, 2.677, 18.175], [7.859, 0.96, 18.62], [9.003, 9.653, 20.299], [3.706, 7.907, 22.26], [6.479, 4.394, 16.686], [2.711, 9.716, 16.654], [3.705, 4.41, 22.26], [2.339, 4.407, 20.785], [3.978, 6.178, 18.12], [5.12, 4.458, 18.294], [0.896, 4.404, 22.307], [3.705, 0.907, 22.259], [8.955, 4.405, 22.257], [1.226, 6.156, 20.496], [2.451, 2.642, 16.793], [9.005, 2.654, 20.298], [6.148, 7.903, 22.304], [0.22, 9.674, 16.783], [6.477, 2.653, 20.496], [10.22, 2.053, 16.27], [5.003, 9.653, 21.886], [1.379, 0.808, 17.073], [10.403, 7.679, 18.22], [6.147, 0.904, 22.307], [7.755, 6.135, 16.71], [1.226, 2.654, 20.497], [1.226, 9.656, 20.496], [7.59, 4.404, 20.781], [5.365, 9.654, 16.696], [2.338, 0.905, 20.785], [9.068, 6.144, 18.184], [2.432, 6.143, 16.596], [7.588, 7.904, 20.781], [4.05, 9.647, 18.215], [2.569, 4.451, 18.573], [5.126, 0.938, 18.466], [3.754, 9.655, 20.301], [5.002, 6.153, 21.885], [6.475, 6.153, 20.494], [3.755, 6.157, 20.3], [7.885, 4.375, 18.649], [7.764, 2.708, 16.674], [0.897, 7.904, 22.308], [7.878, 9.653, 16.817], [2.627, 0.864, 18.664], [9.094, 2.635, 18.158], [5.153, 7.856, 18.446], [10.298, 4.456, 17.705], [0.897, 0.903, 22.309], [1.694, 8.362, 14.591], [6.147, 4.403, 22.307], [7.875, 7.878, 18.645], [2.614, 7.917, 18.569], [3.909, 8.881, 8.61], [9.637, 1.437, 13.426], [5.38, 6.325, 14.475], [6.516, 2.829, 12.528], [6.552, 0.623, 14.908], [3.045, 9.776, 14.674], [10.26, 5.382, 13.457], [0.28, 2.173, 14.677], [8.73, 4.239, 13.128], [7.681, 10.006, 12.838], [2.668, 7.023, 13.191], [6.307, 9.702, 14.051], [0.84, 3.802, 14.73], [4.754, 9.734, 13.447], [9.315, 2.814, 12.203], [2.597, 0.738, 11.648]]}, "run_times": ["melt and quench of 2 cells with the learned potential PET-MAD, 64 runs (160 atoms): 2,052 to 5,844 s each on 4 vCPUs (AMD EPYC, Intel Xeon).", "r²SCAN relaxation, 127 runs (160 atoms): 99 to 671 s each on 16 vCPUs (AMD EPYC, Intel Xeon).", "HSE06 single point, 4 runs (160 atoms): 463 to 882 s each on 16 vCPUs (AMD EPYC, Intel Xeon)."]}